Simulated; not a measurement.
{"formula": "LuCo3B2", "space_group": "P6/mmm", "property": "a calculation that gave no result", "of": {"calculation": "magnetocrystalline anisotropy", "settings": {"functional": "r2SCAN", "self-consistent": false}}, "method": {"name": "magnetocrystalline anisotropy, for the crystal as relaxed in r²SCAN", "program": "dft"}, "notes": ["The remaining notes are on the crystal's structure and ground state.", "r²SCAN puts the magnetic metals Cr, Fe and Co too low in energy beside many of their compounds, so one that has been made can seem unstable, most of all where that element is among its competing phases.", "r²SCAN can give a metal moments that are too large, or that the real one lacks, and can choose the wrong order."], "structure": {"cell": {"a": 4.972, "c": 2.929}, "sites": [["Lu", "1a", 0, 0, 0], ["Co", "3g", 0.5, 0, 0.5], ["B", "2c", "1/3", "2/3", 0]], "relaxed_in": "r²SCAN", "starting_structure": "a measured one from the Crystallography Open Database"}, "ground_state": {"method": "r²SCAN", "program": "dft", "energy_above_hull_meV_per_atom": 7, "magnetic_order": "ferrimagnetic", "kind_of_order_is_decided_in_this_method": false}, "notes_on_the_results": {"notes": ["The anisotropy is not settled, since the spins' response to spin–orbit coupling comes out unstable. An unstable response may be the method's fault, or the calculated collinear order may be no minimum."]}, "run_times": {"this_calculation": ["r²SCAN single point with force-theorem magnetic anisotropy, stopped by an error, 3 runs (6 atoms, 756 k-points, spin-polarised): 24 to 39 s each on 16 vCPUs (AMD EPYC), summing to 89 s."]}}